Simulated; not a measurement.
{"formula": "Ba2AgGa", "space_group": "P2_1/m", "property": "electric field gradients and quadrupole couplings", "method": {"name": "r²SCAN", "program": "dft", "known_error": "In our tests on 74 crystals, 83 quadrupole couplings of various elements lay typically 10% from the measured ones, and within 25% four times in five, though small ones can be far off."}, "notes": ["The gradients are for atoms at rest. Vzz is the tensor's principal value of largest size. A coupling is the size of eQVzz/h, for the isotope's tabulated quadrupole moment Q (Stone, IAEA, INDC(NDS)-0833, 2021). A site's number counts its element's sites in the structure's order."], "caution": "Some of these results are doubtful; see the notes after them.", "structure": {"cell": {"a": 6.268, "b": 4.898, "c": 9.516, "beta": 102.62}, "sites": [["Ba", "2e", 0.2127, 0.25, 0.4219], ["Ba", "2e", 0.7239, 0.25, 0.9341], ["Ag", "2e", 0.6728, 0.25, 0.2757], ["Ga", "2e", 0.18, 0.25, 0.771]], "relaxed_in": "r²SCAN", "starting_structure": "a calculated one from the Alexandria database"}, "values": {"sites": {"Ba1": {"Vzz_1e21_V_per_m2": -5.11, "asymmetry": 0.36, "isotope": "137Ba", "quadrupole_coupling_size_MHz": 29.1, "highest_NQR_line_MHz": 14.9}, "Ba2": {"Vzz_1e21_V_per_m2": -4.94, "asymmetry": 0.62, "isotope": "137Ba", "quadrupole_coupling_size_MHz": 28.2, "highest_NQR_line_MHz": 15.0}, "Ag": {"Vzz_1e21_V_per_m2": -17.5, "asymmetry": 0.2}, "Ga": {"Vzz_1e21_V_per_m2": 3.2, "asymmetry": 0.24, "Vzz_axis": "at 66° to its shortest bond (to Ag)", "isotope": "69Ga", "quadrupole_coupling_size_MHz": 13.2, "highest_NQR_line_MHz": 6.69}}}, "ground_state": {"method": "r²SCAN", "program": "dft", "energy_above_hull_meV_per_atom": 37, "magnetic_order": "none"}, "notes_on_the_results": {"notes": ["By Löwdin's projections, Ga's p orbital along the axis of Vzz holds 0.83 electrons, and the two across it 0.87 each on average. These counts move charge from anions to cations, so they compare only between sites with like neighbours, and to about 0.03 electron. In our tests an imbalance of under 0.2 electron followed the gradient poorly.", "At Ba1, Ba2 and Ag, a coarser mesh of k-points may change the gradient by up to a quarter, or by 0.04 × 10²¹ V/m² where it is small."]}, "run_times": {"this_property": ["r²SCAN single point with electric field gradients, 2 runs (8 atoms): 18 s (630 k-points) and 33 s (1,430 k-points) on 16 vCPUs (AMD EPYC).", "r²SCAN single point (8 atoms, 324 k-points): 16 s on 16 vCPUs (AMD EPYC).", "Together these used 18 vCPU-minutes."]}}